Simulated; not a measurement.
{"formula": "SrFePdAl5", "space_group": "Imm2", "property": "Bader charges", "method": {"name": "r²SCAN, with Bader's analysis of the density", "program": "our DFT code", "known_error": "In our tests on over 100 crystals, our DFT code's and VASP's mean charges of an element differed by 0.01 e in the median, and by about 0.3 e at most, in perchlorates, where our DFT code's match a calculation with all the electrons."}, "notes": ["Sites are numbered by element in the order of the structure's list, and are given only where an element's atoms differ by 0.05 e or more.", "A Bader charge is not an oxidation state: in a salt it's usually smaller, and in an alloy it also counts how the atoms share the space.", "Our own script averages the atoms' charges, and gives any maximum of the density on a bond between two like atoms of a non-metal or metalloid to those atoms.", "Electrons between the atoms, as in an electride, count as an atom's unless the density has a maximum there.", "The remaining notes are on the crystal's structure and ground state.", "r²SCAN puts the magnetic metals Cr, Fe and Co too low in energy beside many of their compounds, so one that has been made can seem unstable, most of all where that element is among its competing phases.", "r²SCAN can give a metal moments that are too large, or that the real one lacks, and can choose the wrong order."], "caution": "The crystal's structure or ground state is in some doubt; see the notes after the results.", "structure": {"cell": {"a": 4.047, "b": 7.372, "c": 9.981}, "sites": [["Sr", "2a", 0, 0, 0], ["Fe", "2b", 0, 0.5, 0.2375], ["Pd", "2b", 0, 0.5, 0.7629], ["Al", "2b", 0, 0.5, 0.0047], ["Al", "4d", 0, 0.1831, 0.6591], ["Al", "4d", 0, 0.1906, 0.341]], "relaxed_in": "r²SCAN", "starting_structure": "a calculated one from the Open Quantum Materials Database"}, "values": {"mean_charges_e": {"Sr": 1.35, "Fe": -2.96, "Pd": -3.42, "Al": 1.01}, "charges_of_unlike_sites_e": {"Al1": 1.22, "Al2": 0.97, "Al3": 0.94}, "mean_basin_volumes_Å3": {"Sr": 19.1, "Fe": 29.4, "Pd": 33.9, "Al": 13.3}}, "ground_state": {"method": "r²SCAN", "program": "our DFT code", "energy_above_hull_meV_per_atom": 59, "magnetic_order": "ferromagnetic", "kind_of_order_is_decided_in_this_method": false}, "notes_on_the_results": {"notes": ["The remaining notes are on the crystal's structure and ground state.", "The magnetic order is undecided, since the lowest states are too close to rank with confidence."]}, "run_times": {"this_property": ["Our DFT code, r²SCAN single point with Bader charges (8 atoms, 576 k-points, spin-polarised): 49 s on 16 vCPUs (Intel Xeon)."]}}